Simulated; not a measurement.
{"formula": "LaInSe2", "space_group": "Amm2", "property": "Bader charges", "method": {"name": "r²SCAN+rVV10, with Bader's analysis of the density", "program": "our DFT code", "known_error": "In our tests on over 100 crystals, our DFT code's and VASP's mean charges of an element differed by 0.01 e in the median, and by about 0.3 e at most, in perchlorates, where our DFT code's match a calculation with all the electrons."}, "notes": ["A Bader charge is not an oxidation state: in a salt it's usually smaller, and in an alloy it also counts how the atoms share the space.", "Our own script averages the atoms' charges, and gives any maximum of the density on a bond between two like atoms of a non-metal or metalloid to those atoms."], "caution": "The crystal's structure or ground state is in some doubt; see the notes after the results.", "values": {"mean_charges_e": {"La": 1.72, "In": 0.54, "Se": -1.13}, "mean_basin_volumes_Å3": {"La": 21.8, "In": 22.0, "Se": 30.5}}, "structure": {"cell": {"a": 4.424, "b": 4.167, "c": 11.365}, "sites": [["La", "2a", 0, 0, 0], ["In", "2b", 0.5, 0, 0.2112], ["Se", "2a", 0, 0, 0.7139], ["Se", "2b", 0.5, 0, 0.4428]], "relaxed_in": "r²SCAN+rVV10", "starting_structure": "a calculated one from the Alexandria database"}, "ground_state": {"method": "r²SCAN+rVV10", "program": "our DFT code", "energy_above_hull_meV_per_atom": 22, "magnetic_order": "none"}, "notes_on_the_results": {"notes": ["The remaining notes are on the crystal's structure and ground state.", "In r²SCAN+rVV10, a gap as narrow as this crystal's is often half the real one, or less."]}, "run_times": {"this_property": ["Our DFT code, r²SCAN+rVV10 single point with Bader charges (4 atoms, 420 k-points): 20 s on 4 vCPUs (AMD EPYC)."]}}